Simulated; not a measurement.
{"formula": "Na3AsSe3", "space_group": "P2_13", "property": "electric field gradients and quadrupole couplings", "method": {"name": "r²SCAN+rVV10", "program": "dft", "known_error": "In our tests on 74 crystals, 83 quadrupole couplings of various elements lay typically 10% from the measured ones, and within 25% four times in five, though small ones can be far off."}, "notes": ["The gradients are for atoms at rest. Vzz is the tensor's principal value of largest size. A coupling is the size of eQVzz/h, for the isotope's tabulated quadrupole moment Q (Stone, IAEA, INDC(NDS)-0833, 2021). A site's number counts its element's sites in the structure's order.", "The remaining notes are on the crystal's structure and ground state.", "The gap in r²SCAN+rVV10 is typically 20 to 30% too narrow, by our tests."], "structure": {"cell": {"a": 8.814}, "sites": [["Na", "4a", 0.0829, 0.0829, 0.0829], ["Na", "4a", 0.3142, 0.3142, 0.3142], ["Na", "4a", 0.8231, 0.8231, 0.8231], ["As", "4a", 0.5294, 0.5294, 0.5294], ["Se", "12b", -0.0006, 0.2294, 0.3884]], "relaxed_in": "r²SCAN+rVV10", "starting_structure": "a calculated one from the Materials Project"}, "values": {"sites": {"Na1": {"Vzz_1e21_V_per_m2": -0.2, "asymmetry": 0.0, "isotope": "23Na", "quadrupole_coupling_size_MHz": 0.502, "highest_NQR_line_MHz": 0.251}, "Na2": {"Vzz_1e21_V_per_m2": -0.089, "asymmetry": 0.0, "isotope": "23Na", "quadrupole_coupling_size_MHz": 0.224, "highest_NQR_line_MHz": 0.112}, "Na3": {"Vzz_1e21_V_per_m2": -0.171, "asymmetry": 0.0, "isotope": "23Na", "quadrupole_coupling_size_MHz": 0.431, "highest_NQR_line_MHz": 0.215}, "As": {"Vzz_1e21_V_per_m2": -14.6, "asymmetry": 0.0, "Vzz_axis": "along ⟨111⟩", "isotope": "75As", "quadrupole_coupling_size_MHz": 110, "highest_NQR_line_MHz": 54.8}, "Se": {"Vzz_1e21_V_per_m2": 37.4, "asymmetry": 0.1}}}, "ground_state": {"method": "r²SCAN+rVV10", "program": "dft", "energy_above_hull_meV_per_atom": 0, "magnetic_order": "none"}, "notes_on_the_results": {"notes": ["Among the atoms of As, Vzz lies along 4 different directions.", "By Löwdin's projections, As's p orbital along the axis of Vzz holds 1.17 electrons, and the two across it 0.88 each on average. These counts move charge from anions to cations, so they compare only between sites with like neighbours, and to about 0.03 electron. In our tests such counts followed large changes of a gradient, but not always those of about 10%."]}, "run_times": {"this_property": ["r²SCAN+rVV10 single point with electric field gradients (28 atoms, 54 k-points): 17 s on 16 vCPUs (AMD EPYC).", "r²SCAN+rVV10 single point (28 atoms, 54 k-points): 18 s on 16 vCPUs (AMD EPYC).", "Together these used 9.3 vCPU-minutes."]}}